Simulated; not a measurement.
{"fragment": "MoI", "formula": "MoI", "covered_by": "Si*, 16 in the cell, or 11.8 a nm²", "face": "Mo₃Si(110)", "about": "Part of a network of reactions for the thermal atomic layer deposition of Mo3Si on itself. The slab was cut from the crystal at rev-vdW-DF2's lattice (a = 4.891 Å), and is 6.7 Å thick, with its lowest 44% of atoms held and Si outermost. In rev-vdW-DF2 it had the lowest surface energy of 15 endings of 5 low-index faces that aren't polar, each in its smallest cell, at chemical potentials midway between those of the film's equilibria with its two neighbouring solids. In rev-vdW-DF2's tests of this slab with Cl, CO and an adatom, a finer k-mesh than the energies' moved an energy of adsorption by up to 0.008 eV (0.5%), a wider cell (where the site was the same) by 0.005 eV (0.3%), and more held layers by 0.05 eV (3.1%), where the percentages are of those energies' mean size.", "method": "Plane-wave PAW DFT in our DFT code. rev-vdW-DF2 made the structures and vibrations, from starts that learned potentials proposed, and r²SCAN+rVV10, optB88-vdW and RPBE are single points on those structures. optB88-vdW is close kin to rev-vdW-DF2, so their agreement shows little. RPBE has no dispersion, so it binds large fragments too weakly, to the slab and to each other. A star marks what is adsorbed. Energies are electronic, with no zero-point energy unless they say so. PET-MAD ran with D3 dispersion. The slab is Mo48Si24, with its lowest 32 atoms held, in a cell of 1.35 nm² by 25 Å, with a dipole correction. Its k-mesh is 2×2 shifted for structures and 3×3 shifted for energies, which are extrapolated from a Gaussian smearing of 0.2 eV. Each energy had a search for lower electronic states. rev-vdW-DF2's also tested for a magnet, and the other methods have spin only where it found one. In a bond or a structure the slab's atoms are marked (s) and the layer's (l), and z is from the slab's highest atom under the layer alone. Atoms count as bonded within 1.22 times the sum of their covalent radii plus 0.1 Å, and hollows of different stacking aren't told apart. Wavenumbers are with the slab held still, so by the reduced mass the stretch of a bond to one of its atoms is too low, by up to about half where that atom is much the lighter. The layer is held still too, so the stretch of a heavy atom's bond to one of its light atoms can be several times too low. The layer serves as the surface. Its atoms stay near their places in the lowest arrangement found in which all touch the slab, and none of the slab's moves by over about 1.8 Å. Each energy is taken against that layer alone. Whatever the equation names is added to the whole layer. Whether such a layer would form, or last at a process's temperature, isn't tested here.", "the_layer_alone_in_rev-vdW-DF2": {"copies_by_their_bonds": {"Si to 2 Mo and 2 Si": 10, "Si to 3 Mo and 2 Si": 4, "Si to 1 Mo and 1 Si": 2}, "contacts_of_bonding_length_between_copies": {"Si–Si": 18}}, "known_errors": ["Against 9 binding energies of H, O and small molecules on Ru, Rh and Ir, derived from measurements, the mean absolute error was 0.33 eV (29% of the mean size) in rev-vdW-DF2, 0.49 (43%) in r²SCAN+rVV10, 0.33 (29%) in optB88-vdW and 0.29 (25%) in RPBE. In rev-vdW-DF2, all of them were too strong. RPBE's error is mostly that of NH₃ and two alkanes, which it binds too weakly or not at all. In rev-vdW-DF2, 7 differences between them of over 0.2 eV (0.61 on average) were 25% off, and 100% had the right sign. So rev-vdW-DF2 missed our pass mark (0.2 eV and 25%, with differences under 50% off and 85% right in sign). Trends between faces are barely tested. No measured case had a halogen, a precursor or a large ligand, or was on Mo or a compound.", "In all 26 whole reactions that were checked against tabulated enthalpies (of metal halides, carbonyls and RuO₄), all four methods put the way from the gaseous precursor to the film too far uphill, by a mean 1.6 to 1.9 eV a molecule (47% to 57% of the mean size). Their spread doesn't show this error, and how it's shared among the steps is unknown.", "That check is of clean faces. Among spectators only two values were checked, water's binding among O on Ru and CO's barrier to burning among O on Rh (with 0.44 of a layer, against the measured 0.5), and the mean absolute error was 0.18 eV (20% of the mean size) in rev-vdW-DF2, 0.33 (37%) in r²SCAN+rVV10, 0.18 (21%) in optB88-vdW and 0.27 (30%) in RPBE. These are too few for a pass.", "A lower arrangement may exist. A fragment that is no step's reactant has seldom had such a start.", "Of 161 random states and tops on covered faces, a search twice as long from another seed found one lower by over 0.1 eV for 29 (18%), by 1.12 eV at most, and only a higher one for 25. It found one for 1 of the 2 that had none.", "In 14 random cases with no spin in the narrower cells, VASP's r²SCAN+rVV10 gave the saddles' heights over their two ends within 0.008 eV of this program's on average (1.0% of their mean size), and 0.04 eV at worst."], "search": "The learned potential PET-MAD relaxed 40 starts, and then 16 changes to the lowest. Another learned potential relaxed the lowest again, with more starts. DFT relaxed 5 of the proposed structures.", "reaction": "Mo(solid) + HI(g) → MoI* + 0.5 H2(g)", "its_energy_eV": {"covered": {"rev-vdW-DF2": -1.48, "r²SCAN+rVV10": -1.51, "optB88-vdW": -1.41, "RPBE": -1.18, "range": "0.33 eV, 24% of their mean size (0.10 eV without RPBE)", "signs": "agree"}, "clean": {"rev-vdW-DF2": -0.97, "r²SCAN+rVV10": -1.02, "optB88-vdW": -1.04, "RPBE": -0.79}}, "rise_from_the_clean_face_eV": {"rev-vdW-DF2": -0.51, "r²SCAN+rVV10": -0.49, "optB88-vdW": -0.37, "RPBE": -0.39, "range": "0.14 eV, 32% of their mean size (0.14 eV without RPBE)", "signs": "agree"}, "in_rev-vdW-DF2": {"bonded": "Mo to 2 Mo and 6 Si", "bonded_on_the_clean_face": "Mo to 3 Mo and 3 Si", "bonds_to_the_slab_Å": {"Mo1–Si(l)": [2.5, 2.54, 2.59, 2.63], "Mo1–Si(s)": [2.6, 2.72], "Mo1–Mo(s)": [2.87, 2.98]}, "own_bonds_Å": {"Mo1–I2": 2.72}, "bader_charge_e": 0.01, "bader_charges_e": {"Mo1": 0.41, "I2": -0.41}, "work_function_eV": {"the_layer_alone": 4.67, "with_it": 4.97}, "wavenumbers_cm-1": "25 36 99 139 179 216", "structure_Å": "Mo1 0.00 0.00 1.80; I2 -0.93 -1.29 4.01; Mo(s) 0.37 -1.82 -0.53; Mo(s) -0.55 1.26 -0.71; Si(s) -1.97 -0.80 0.10; Si(s) 1.82 0.34 -0.03; Si(l) 2.33 0.75 2.48; Si(l) -2.10 1.32 1.53; Si(l) 0.57 2.46 1.26; Si(l) 1.95 -1.75 1.53"}, "doubts": ["Some of these results are doubtful; see the notes after them."], "notes_on_the_results": {"doubts": ["MoI* moves distant atoms of the slab or the layer by up to 0.59 Å, so its energy may include a change of the face itself."]}, "run_times": ["a search for a fragment's layers with the learned potential PET-MAD (104 atoms): 2,033 s on 16 vCPUs (AMD EPYC).", "anneals by molecular dynamics, and relaxations with a learned potential, and not DFT (88 atoms): 132 s on one shared H100.", "relaxations with a learned potential, and not DFT, 2 runs (88 to 90 atoms): 1 to 9 s each on one shared H100.", "rev-vdW-DF2 relaxation of a slab in our DFT code, 10 runs (88 to 90 atoms): 68 to 655 s each on 16 vCPUs (AMD EPYC, Intel Xeon).", "rev-vdW-DF2 single point on a slab in our DFT code, with a search for lower electronic states, 4 runs (88 to 90 atoms): 18 to 669 s each on 16 vCPUs (AMD EPYC, Intel Xeon).", "a search for a fragment's poses with the learned potential PET-MAD (90 atoms): 275 s on 16 vCPUs (Intel Xeon).", "r²SCAN+rVV10 single point on a slab in our DFT code, with a search for lower electronic states, 2 runs (88 to 90 atoms): 165 to 170 s each on 16 vCPUs (AMD EPYC).", "optB88-vdW single point on a slab in our DFT code, with a search for lower electronic states, 2 runs (88 to 90 atoms): 54 to 116 s each on 16 vCPUs (AMD EPYC, Intel Xeon).", "RPBE single point on a slab in our DFT code, with a search for lower electronic states, 2 runs (88 to 90 atoms): 44 to 85 s each on 16 vCPUs (AMD EPYC, Intel Xeon).", "rev-vdW-DF2 force constants of an adsorbate by finite differences in our DFT code (90 atoms): 337 s on 16 vCPUs (Intel Xeon)."]}